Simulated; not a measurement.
{"formula": "SrBiF6", "space_group": "R-3m", "property": "orbital make-up of the electronic states", "method": {"name": "r²SCAN+rVV10, with Löwdin's projections of the states", "program": "our DFT code", "known_error": "In our tests on 61 crystals, our DFT code and VASP agreed within 0.05 eV on a centre and 1 point on a share nine times in ten, but another choice of orbitals often changes a share by 10 to 60% of itself, and typically moves a centre by 0.1 eV, or by 0.3 for an early metal's d and 0.7 for a metal's p."}, "notes": ["Our DFT code projects the states on free atoms' orbitals, made orthogonal by Löwdin's method, and our own script averages over energy, so counts and shares are approximate.", "A shell's centre is the mean energy of the middle 80% of its filled states, over all its element's atoms, and its marks are the means around their 10% and 90% points. Its count includes its share of the bonds, so a formally empty shell has one too.", "What a shell has below the lowest energy that is counted, as in the 2s bands of N, O and F, is left out, so its count can be short.", "Energies are from the Fermi level, and states are counted down to −12 eV, or −17 for Bi 6s. A shell may have gaps between its marks, so its centre is a mean and needn't be a level. Weight in a distant band can pull a mark far out, and the centre too.", "Densities of states are of both spins, and are converged to about 5%, except beside narrow peaks and in dips. Those at the Fermi level are averaged over about 0.1 eV, so beside a steep edge they take in its tail.", "The rest of the states lies in shells that aren't named, such as most elements' outer s, or in no orbital, as between the atoms. Most metals' empty p shells aren't projected on, so their neighbours' counts and shares take in part of that weight.", "The empty d shell of Sr is projected on for the shares, and not for the counts.", "The d shell of Sr is wide enough to take in part of the neighbours' states, so its weight at the Fermi level can be too high.", "These states are calculated without spin–orbit coupling, which would split Bi 6p.", "The remaining notes are on the crystal's structure and ground state.", "Without a U, r²SCAN+rVV10 can turn an insulating oxide or halide with moments into a metal.", "r²SCAN+rVV10 can give a metal moments that are too large, or that the real one lacks, and can choose the wrong order."], "caution": "The crystal's structure or ground state is in some doubt; see the notes after the results.", "structure": {"cell": {"a": 7.329, "c": 7.577}, "sites": [["Sr", "3a", 0, 0, 0], ["Bi", "3b", 0, 0, 0.5], ["F", "18h", 0.1259, 0.8741, 0.685]], "relaxed_in": "r²SCAN+rVV10", "starting_structure": "a calculated one from the Alexandria database"}, "values": {"filled_shells": {"Bi 6s": {"electrons_per_atom": 1.5, "centre_eV": -8.38, "lower_mark_eV": -10.2, "upper_mark_eV": -0.3}, "Bi 6p": {"electrons_per_atom": 0.9, "centre_eV": -5.35, "lower_mark_eV": -6.0, "upper_mark_eV": -4.0}, "F 2p": {"electrons_per_atom": 5.6, "centre_eV": -3.78, "lower_mark_eV": -5.5, "upper_mark_eV": -2.7}}, "states_at_the_fermi_level_per_eV_per_atom": 0.15, "mean_states_per_eV_per_atom_in_ranges_from_the_fermi_level": {"−1.5 to 0 eV": 0.083, "−0.3 to 0 eV": 0.23, "0 to 0.3 eV": 0.14, "0 to 1.5 eV": 0.083}, "shares_at_the_fermi_level_percent": {"F 2p": 64, "Bi 6s": 31, "Sr 4d": 2, "the rest": 3}, "states_at_the_fermi_level_per_eV_per_atom_of_its_element": {"Sr 4d": 0.018, "Bi 6s": 0.37, "Bi 6p": 0.003, "F 2p": 0.13}}, "ground_state": {"method": "r²SCAN+rVV10", "program": "our DFT code", "energy_above_hull_meV_per_atom": 149, "magnetic_order": "ferromagnetic", "kind_of_order_is_decided_in_this_method": false}, "notes_on_the_results": {"notes": ["Within 1.5 eV of the Fermi level the density of states, per eV and atom and averaged over about 0.1 eV, is highest (0.25) at −0.25 eV. It stays above half of that from −0.47 to +0.08 eV. Within 1.5 eV of the Fermi level it is lowest (0.000) at the upper end of that range.", "The remaining notes are on the crystal's structure and ground state.", "The crystal's relaxation began in space group C2/m with 8 atoms in the primitive cell, and ended within 0.03 Å of the higher symmetry of space group R-3m.", "The crystal's strongest bonds, judged by their lengths, formed layers before its relaxation, and now form a three-dimensional network.", "The magnetic order is undecided, since no order with opposed spins was tried.", "By the formula's charges, its Bi has a partly filled s shell, so in the real crystal those ions may split into two valences, and have no moments. In our tests the lowest forms of BaBiO₃, SrBiO₃ and BiO₂ had two Bi sites and no moments."]}, "run_times": {"this_property": ["Our DFT code, r²SCAN+rVV10 single point with density of states, 2 runs (8 atoms, 7×7×7 k-mesh, 14×14×14 k-mesh for the density of states, spin-polarised): 41 to 56 s each on 16 vCPUs (AMD EPYC).", "Of these, the runs added for the analysis of the shells (methods run: r²SCAN+rVV10) used 11 vCPU-minutes.", "Of these, the runs added for the analysis of the Fermi level (methods run: r²SCAN+rVV10) used 15 vCPU-minutes.", "A calculation may also rest on runs that weren't added for it."]}}